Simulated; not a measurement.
{"formula": "Ba4ZnTiTa2O12", "space_group": "I4_1/amd", "property": "relaxed structure and formation energy", "method": {"name": "r²SCAN", "program": "dft", "known_error": "On oxides and halides in our tests, it missed measured formation enthalpies by 0.07 eV per atom and volumes by 1% on average. Its competing phases and elements may have used any of our builds. Put on one zero, their energies agreed within 0.13 meV per atom in nine of ten, but about one magnetic run in fifty ended in another state."}, "notes": ["A learned potential took the relaxation's first steps, and DFT finished it. No distortion of lower symmetry was looked for, except any that an order of spins or orbitals brings, so the crystal may be unstable against one.", "The values with spin–orbit coupling rest on a further run, with no atom moved. All the others leave it out.", "The hull is built from a list of measured and predicted phases of these elements, in the same method. Most of those were relaxed by a learned potential and then loosely by DFT, which in a few left the potential's cell as it was.", "In our tests the cohesive energies of 22 transition metals missed by 0.4 eV per atom on average, and a compound carries its elements' errors in proportion.", "A label such as O1 counts that element's sites, in the structure's order.", "The relaxed crystal is itself among the listed phases, one from the Materials Project.", "The gap in r²SCAN is typically 20 to 30% too narrow, by our tests."], "caution": "Some of these results are doubtful; see the notes after them.", "values": {"formation_energy_eV_per_atom": -3.176, "energy_above_hull_meV_per_atom": 8, "cohesive_energy_eV_per_atom": 6.39, "band_gap_eV": 2.55, "density_g_per_cm3": 7.5, "volume_Å3_per_atom": 13.47, "magnetic_order": "none", "formation_energy_with_spin_orbit_eV_per_atom": -3.174, "band_gap_with_spin_orbit_eV": 2.52, "dimensions_of_bonding": 3, "is_polar": false, "nearest_neighbours_Å": {"Ta–O": 1.92, "Ti–O": 1.97, "Zn–O": 2.1, "Ba–O": 2.83}, "neighbours": {"Ba": "12 O at 2.83 to 2.92 Å [BaO₁₂ cuboctahedron]", "Zn": "6 O (4 at 2.10 and 2 at 2.20 Å) [ZnO₆ octahedron]", "Ti": "6 O (2 at 1.97 and 4 at 2.01 Å) [TiO₆ octahedron]", "Ta": "6 O at 1.92 to 2.10 Å [TaO₆ octahedron]", "O1 and O4": "1 Ta at 1.92 to 1.96 Å, 1 Zn at 2.10 to 2.20 Å (Ta–O–Zn 176 to 180°) and 4 Ba at 2.83 to 2.90 Å", "O2 and O3": "1 Ti at 1.97 to 2.01 Å, 1 Ta at 2.05 to 2.10 Å (Ti–O–Ta 178 to 180°) and 4 Ba at 2.88 to 2.92 Å"}, "shortest_distances_of_other_pairs_Å": {"Ba–Zn": 3.49, "Ba–Ta": 3.51, "Ba–Ti": 3.56, "Ba–Ba": 3.95}, "lowest_mixture_of_other_formulas": [{"formula": "Ba3ZnTa2O9", "space_group": "P-3m1", "share_of_atoms": 0.75, "formation_energy_eV_per_atom": -3.108, "structure_is_from": "the Materials Project"}, {"formula": "BaTiO3", "space_group": "R3m", "share_of_atoms": 0.25, "formation_energy_eV_per_atom": -3.408, "structure_is_from": "the Materials Project"}], "energy_above_that_mixture_meV_per_atom": 8}, "structure": {"origin_choice": 2, "cell": {"a": 8.112, "c": 16.376}, "sites": [["Ba", "16f", 0.2432, 0, 0], ["Zn", "4a", 0, 0.75, 0.125], ["Ti", "4b", 0, 0.25, 0.375], ["Ta", "8e", 0, 0.25, 0.1264], ["O", "8e", 0, 0.25, 0.0091], ["O", "8e", 0, 0.25, 0.2548], ["O", "16h", 0, 0.0021, 0.3783], ["O", "16h", 0, 0.0091, 0.1298]], "relaxed_in": "r²SCAN", "before_relaxation": {"source": "a calculated one from the Alexandria database", "space_group": "I4_1/amd", "origin_choice": 2, "cell": {"a": 8.195, "c": 16.578}, "sites": [["Ba", "16f", 0.244, 0, 0], ["Zn", "4a", 0, 0.75, 0.125], ["Ti", "4b", 0, 0.25, 0.375], ["Ta", "8e", 0, 0.25, 0.1264], ["O", "8e", 0, 0.25, 0.0096], ["O", "8e", 0, 0.25, 0.2549], ["O", "16h", 0, 0.0019, 0.3784], ["O", "16h", 0, 0.0094, 0.13]]}}, "notes_on_the_results": {"notes": ["Through its 12 O, Ba shares faces with 6 Ba, 2 Zn, 2 Ti and 4 Ta, and corners with 12 Ba. Through its 6 O, Zn shares faces with 8 Ba, and corners with 6 Ta. Through its 6 O, Ti shares faces with 8 Ba, and corners with 6 Ta. Through its 6 O, Ta shares faces with 8 Ba, and corners with 3 Zn and 3 Ti.", "The formation energy is relative to bcc Ba, hcp Zn, ω-Ti (lower in r²SCAN than its usual form), bcc Ta and O₂ molecules.", "Learned potentials relaxed some other structures of this formula and put them higher, and DFT didn't calculate them, so one may still be lower. The nearest is in space group P4/mmm, and is estimated to lie about 10 meV per atom higher.", "No moments survive from a start with parallel spins.", "Whether the band gap is direct is left open, since the calculated cell is nearly 4 copies of a smaller one, whose bands it folds together."]}, "run_times": {"relaxation_and_ground_state": ["The learned potential PET-MAD, first guess at the structure, which DFT may not use (40 atoms): 15 s on 4 vCPUs (AMD EPYC).", "r²SCAN single point, 2 runs (40 atoms, 16 k-points): 23 s and 28 s (spin-polarised) on 4 vCPUs.", "r²SCAN single point (40 atoms, 75 k-points): 10 s on 16 vCPUs (AMD EPYC).", "r²SCAN relaxation (40 atoms, 16 k-points, 6 steps): 12 s on 16 vCPUs (AMD EPYC).", "r²SCAN single point with band energies, 3 runs (40 atoms, 16 k-points): from 10 s (bands at 10 k-points) to 18 s (bands at 37 k-points) on 16 vCPUs, summing to 39 s.", "r²SCAN+SOC single point with band energies (40 atoms, 16 k-points, bands at 9 k-points): 26 s on 16 vCPUs (AMD EPYC).", "Together these used 28 vCPU-minutes."]}}